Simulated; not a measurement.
{"formula": "C18H14CuN8", "space_group": "P-1", "property": "Bader charges", "method": {"name": "r²SCAN+rVV10, with Bader's analysis of the density", "program": "our DFT code", "known_error": "In our tests on over 100 crystals, our DFT code's and VASP's mean charges of an element differed by 0.01 e in the median, and by about 0.3 e at most, in perchlorates, where our DFT code's match a calculation with all the electrons."}, "notes": ["Sites are numbered by element in the order of the structure's list, and are given only where an element's atoms differ by 0.05 e or more.", "A Bader charge is not an oxidation state: in a salt it's usually smaller, and in an alloy it also counts how the atoms share the space.", "Our own script averages the atoms' charges, and gives any maximum of the density on a bond between two like atoms of a non-metal or metalloid to those atoms.", "The remaining notes are on the crystal's structure and ground state.", "Without a U, the gap in r²SCAN+rVV10 of a compound with moments on an open d shell can be several times too narrow.", "r²SCAN+rVV10 can choose the wrong magnetic order, or give one to a crystal that really has none."], "caution": "The crystal's structure or ground state is in some doubt; see the notes after the results.", "structure": {"cell": {"a": 6.805, "b": 7.316, "c": 9.614, "alpha": 106.85, "beta": 105.08, "gamma": 95.49}, "sites": [["Cu", "1a", 0, 0, 0], ["C", "2i", 0.1962, 0.6362, 0.8927], ["C", "2i", 0.2005, 0.1882, 0.3321], ["C", "2i", 0.2349, 0.3255, 0.8718], ["C", "2i", 0.2729, 0.726, 0.3841], ["C", "2i", 0.2785, 0.6219, 0.2465], ["C", "2i", 0.3543, 0.2497, 0.4703], ["C", "2i", 0.4268, 0.074, 0.2021], ["C", "2i", 0.411, 0.8693, 0.6642], ["C", "2i", 0.4437, 0.7793, 0.5249], ["N", "2i", 0.1303, 0.7779, 0.9298], ["N", "2i", 0.206, 0.1734, 0.8873], ["N", "2i", 0.2343, 0.1007, 0.1992], ["N", "2i", 0.277, 0.4873, 0.8454], ["H", "2i", 0.0433, 0.2084, 0.3247], ["H", "2i", 0.1318, 0.7786, 0.3957], ["H", "2i", 0.1455, 0.5932, 0.1476], ["H", "2i", 0.3159, 0.3185, 0.5734], ["H", "2i", 0.2607, 0.9011, 0.6703], ["H", "2i", 0.45, 0.0019, 0.0941], ["H", "2i", 0.4128, 0.5624, 0.227]], "relaxed_in": "r²SCAN+rVV10", "starting_structure": "a measured one from the Crystallography Open Database"}, "values": {"mean_charges_e": {"Cu": 1.25, "C": 0.49, "N": -1.4, "H": 0.08}, "charges_of_unlike_sites_e": {"C1": 1.8, "C2": 0.53, "C3": 1.72, "C4": -0.03, "C5": -0.07, "C6": -0.02, "C7": 0.54, "C8": -0.02, "C9": 0.0, "N1": -1.42, "N2": -1.36, "N3": -1.31, "N4": -1.52, "H1": 0.08, "H2": 0.04, "H3": 0.06, "H4": 0.08, "H5": 0.08, "H6": 0.11, "H7": 0.09}, "mean_basin_volumes_Å3": {"Cu": 9.4, "C": 10.3, "N": 17.0, "H": 6.2}}, "ground_state": {"method": "r²SCAN+rVV10", "program": "our DFT code", "energy_above_hull_meV_per_atom": 297, "magnetic_order": "ferromagnetic", "kind_of_order_is_decided_in_this_method": false}, "notes_on_the_results": {"notes": ["The basins leave out 4% of the cell, where the density is under 0.001 electrons per bohr³.", "The remaining notes are on the crystal's structure and ground state.", "Its volume ends 8% smaller and its cell's a ends 6% shorter than in the measured structure from which it began. The calculation leaves out thermal and zero-point expansion.", "The magnetic order is undecided, since the lowest states are too close to rank with confidence."]}, "run_times": {"this_property": ["Our DFT code, r²SCAN+rVV10 single point with Bader charges (41 atoms, 96 k-points, spin-polarised): 78 s on 16 vCPUs (AMD EPYC)."]}}